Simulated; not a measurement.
{"formula": "Cs4AgAuI2", "space_group": "P2/m", "property": "electric field gradients and quadrupole couplings", "method": {"name": "r²SCAN+rVV10", "program": "dft", "known_error": "These runs use's own PAW data, which differ from the ground state's."}, "notes": ["The gradients are for atoms at rest. Vzz is the tensor's principal value of largest size. A coupling is the size of eQVzz/h, for the isotope's tabulated quadrupole moment Q (Stone, IAEA, INDC(NDS)-0833, 2021). A site's number counts its element's sites in the structure's order.", "Spin–orbit coupling is left out, which can move the gradients at and beside Au and I. In our tests it moved some heavy elements' by next to nothing, and Bi's in Bi₂Se₃ by over half.", "The remaining notes are on the crystal's structure and ground state.", "r²SCAN+rVV10 puts Cu's and Ag's filled d levels too high, so such a compound's gap is typically 0.6 to 1.1 eV too narrow, and can close."], "caution": "Some of these results are doubtful; see the notes after them.", "values": {"sites": {"Cs1": {"Vzz_1e21_V_per_m2": -0.35, "asymmetry": 0.2, "isotope": "133Cs", "quadrupole_coupling_size_MHz": 0.029, "highest_NQR_line_MHz": 0.006}, "Cs2": {"Vzz_1e21_V_per_m2": -0.4, "asymmetry": 0.51, "isotope": "133Cs", "quadrupole_coupling_size_MHz": 0.033, "highest_NQR_line_MHz": 0.007}, "Ag": {"Vzz_1e21_V_per_m2": 0.27, "asymmetry": 0.8}, "Au": {"Vzz_1e21_V_per_m2": 0.5, "asymmetry": 0.95, "Vzz_axis": "along b", "isotope": "197Au", "quadrupole_coupling_size_MHz": 6.57, "highest_NQR_line_MHz": 3.75}, "I1": {"Vzz_1e21_V_per_m2": 1.35, "asymmetry": 0.5, "isotope": "127I", "quadrupole_coupling_size_MHz": 22.5, "highest_NQR_line_MHz": 6.47}, "I2": {"Vzz_1e21_V_per_m2": 1.6, "asymmetry": 0.42, "isotope": "127I", "quadrupole_coupling_size_MHz": 26.5, "highest_NQR_line_MHz": 7.71}}}, "structure": {"cell": {"a": 9.143, "b": 5.281, "c": 9.232, "beta": 109.27}, "sites": [["Cs", "2m", 0.2593, 0, 0.7644], ["Cs", "2n", 0.2512, 0.5, 0.2391], ["Ag", "1a", 0, 0, 0], ["Au", "1e", 0.5, 0.5, 0], ["I", "1f", 0, 0.5, 0.5], ["I", "1g", 0.5, 0, 0.5]], "relaxed_in": "r²SCAN+rVV10", "starting_structure": "a calculated one from the Alexandria database"}, "ground_state": {"method": "r²SCAN+rVV10", "program": "dft", "energy_above_hull_meV_per_atom": 119, "magnetic_order": "none"}, "notes_on_the_results": {"notes": ["By Löwdin's projections in the DFT code, Au's d orbitals hold 9.84 electrons, and dxy + dx²−y² − (dxz + dyz)/2 − dz² is 0.00, with z along the axis of Vzz. These counts move charge from anions to cations, so they compare only between sites with like neighbours, and to about 0.03 electron. A positive imbalance makes Vzz more positive, but uneven p orbitals, which aren't counted, often outweigh it.", "The gradient at Au is less sure than the known error says. Those of linear gold(I) were 11 to 38% too small, and those of square-planar gold(III) up to 1.9 mm/s off, most of all where the measured one is near zero.", "Where the asymmetry is near 1, Vzz's sign and axis say little."]}, "run_times": {"this_property": ["r²SCAN+rVV10 single point with electric field gradients (8 atoms, 96 k-points): 31 s on 4 vCPUs (Intel Xeon).", "r²SCAN+rVV10 single point (8 atoms, 96 k-points): 32 s on 4 vCPUs (Intel Xeon).", "Together these used 4.2 vCPU-minutes."]}}